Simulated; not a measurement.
{"material": "amorphous Sn₉Te₇₄S₁₇", "family": "selector and phase-change alloys", "design": {"base": "Te", "second": "S", "second_percent": 17, "third": "Sn", "third_percent": 9, "fourth": null, "fourth_percent": 0}, "nominal_atomic_percent": {"S": 17.0, "Sn": 9.0, "Te": 74.0}, "method": "One cell of this glass, which learned potentials quenched from the melt and DFT then relaxed. One cell's values scatter about the glass's. The melts were cooled under a load, which was chosen to bring six trial glasses near their measured densities. So fast a quench leaves more disorder than a real glass has, and the composition may really crystallise or unmix. VASP then calculated the cells in r²SCAN+rVV10 at one k-point, without spin. A learned potential proposes how the ions follow a strain or a field, and directions in which it slides are pinned. That can leave one cell's modulus a fifth too high. The moduli are Voigt's averages, an upper bound. Neighbours are counted within 0.4 Å of the sum of their covalent radii but not across four-membered rings, and their means are over the atoms. The mean bond length averages each kind of bond's median. The formation energy is from the elements' crystals and molecules, with no correction. The electrons' responses are plain r²SCAN's. The spectrum is of independent electrons on a finer mesh, with the empty bands raised by HSE06's shift. Tauc's line is fitted where α is 100,000 to 400,000 per cm. The index is at 1550 nm, from that spectrum alone. The index leaves out the defects' absorption, below the Tauc gap or under 0.25 eV in r²SCAN. A nearly gapless cell's index can be a fifth from the others'.", "check_against_measurements": {"summary": "Against measurements on chalcogenide films and glasses, this method's mean error, and its root-mean-square error in a change, were: density 3% low and 4% (32 cases, and 1 with no value); Young's modulus 14% low and 20% (32 cases); index 7% high and 11% (18 cases); dielectric constant κ 4% high and 24% (8 cases, and 2 with no value); Tauc gap 22% low and 29% (27 cases). Over amorphous materials of all sorts, they were 1% high and 2% for 50 bond lengths, and 1% high and 13% for 53 coordination numbers. Between like materials the Tauc gap did no better than predicting no change. There were too few cases to judge dielectric constant κ. No formation energy or thermal conductivity was compared.", "properties": {"density": {"bar": "met", "least_change_taken_as_resolved": "10%"}, "Young's modulus": {"bar": "missed, with an error in a change of 20%, against a bar of 13% and 44% for predicting no change", "least_change_taken_as_resolved": "22%"}, "refractive index": {"bar": "missed, with an error in a change of 11%, against a bar of 3.5% and 22% for predicting no change", "least_change_taken_as_resolved": "13%"}, "mean bond length": {"bar": "missed, with an error in a change of 2.7% among films, against a bar of 2% and 22% for predicting no change", "least_change_taken_as_resolved": "4%"}, "mean coordination number": {"bar": "missed, with an error in a change of 13% (15% among films), against a bar of 10% and 69% for predicting no change", "least_change_taken_as_resolved": "17%"}}, "failed": {"Tauc gap, between like materials": "an error in a change of 29%, against a bar of 9% and 24% for predicting no change"}}, "atoms_in_the_cell": {"S": 17, "Sn": 9, "Te": 74}, "density_g_per_cm3": 5.418, "youngs_modulus_gpa": 21.425, "mean_coordination": 2.52, "mean_bond_length_angstrom": 2.748, "formation_energy_ev_per_atom": 0.011, "refractive_index": 4.927, "tauc_gap_ev": 0.469, "bulk_modulus_gpa": 15.026, "shear_modulus_gpa": 8.486, "hse06_gap_between_levels_at_gamma_ev": 0.873, "failures": ["It gave no response to a field. The electrons didn't reach self-consistency."], "structure_from_the_learned_potential": {"cubic_cell_side_angstrom": 14.755, "positions_angstrom": {"S": [[3.152, 13.636, 6.347], [0.151, 0.423, 5.175], [3.837, 10.142, 7.49], [4.52, 11.955, 0.35], [2.918, 4.761, 8.714], [2.937, 1.284, 9.319], [3.33, 2.455, 5.904], [0.454, 13.945, 8.794], [1.32, 6.856, 11.243], [3.066, 14.569, 2.767], [3.922, 9.426, 11.327], [6.779, 12.517, 10.491], [6.089, 3.101, 10.335], [0.196, 2.899, 7.64], [3.661, 12.824, 9.638], [7.98, 0.174, 3.836], [0.785, 10.243, 9.539]], "Sn": [[1.865, 4.583, 6.395], [2.07, 11.897, 7.977], [2.594, 8.089, 9.154], [4.568, 2.841, 8.123], [1.574, 13.313, 4.356], [1.647, 0.87, 7.071], [1.27, 3.146, 9.954], [5.141, 10.828, 9.542], [1.849, 10.709, 11.667]], "Te": [[9.032, 13.19, 13.655], [10.165, 1.51, 1.568], [5.544, 6.62, 9.35], [11.96, 13.326, 11.391], [8.089, 6.985, 3.2], [13.201, 12.833, 8.015], [14.097, 1.31, 11.013], [3.363, 10.871, 3.895], [10.209, 11.962, 3.038], [5.66, 9.037, 0.165], [2.572, 3.846, 2.348], [7.418, 10.128, 2.618], [2.469, 10.54, 1.328], [6.566, 3.863, 3.924], [11.441, 3.841, 8.563], [7.311, 10.3, 12.925], [9.495, 3.859, 4.747], [9.636, 8.996, 13.85], [8.95, 11.232, 10.402], [8.7, 6.596, 12.823], [5.218, 2.866, 0.549], [13.88, 2.647, 13.371], [9.661, 0.662, 5.573], [3.572, 6.694, 14.306], [6.711, 9.865, 5.342], [12.23, 4.025, 5.824], [11.889, 1.034, 7.979], [0.804, 6.837, 14.464], [5.906, 1.202, 4.556], [14.721, 9.676, 13.447], [5.977, 12.647, 2.116], [14.181, 5.734, 10.249], [12.621, 4.953, 12.427], [11.305, 9.146, 10.607], [0.653, 13.959, 14.226], [14.664, 11.238, 6.137], [10.861, 5.74, 2.514], [3.942, 6.764, 5.62], [0.376, 4.58, 3.959], [9.446, 9.637, 6.57], [13.254, 4.358, 1.453], [12.146, 6.915, 6.532], [0.256, 7.044, 7.277], [9.171, 6.799, 6.128], [14.266, 12.542, 2.452], [13.324, 12.183, 13.59], [6.494, 0.748, 7.628], [12.067, 7.377, 0.417], [9.394, 3.974, 0.28], [6.389, 0.505, 10.496], [8.374, 3.814, 9.337], [11.153, 0.313, 13.736], [12.767, 1.827, 2.535], [13.139, 9.572, 1.829], [1.012, 7.954, 2.373], [7.228, 8.84, 9.195], [9.706, 0.192, 9.616], [3.656, 1.847, 13.288], [6.107, 5.155, 6.849], [12.08, 9.595, 7.949], [6.918, 6.546, 0.552], [7.539, 2.594, 13.384], [9.929, 2.409, 11.359], [1.452, 1.267, 1.801], [2.363, 13.4, 12.034], [11.275, 9.657, 4.12], [9.313, 12.905, 7.021], [6.587, 12.553, 6.528], [1.61, 8.755, 5.351], [3.787, 6.774, 2.565], [12.226, 13.633, 4.025], [7.091, 14.742, 0.151], [9.941, 6.732, 10.068], [2.727, 4.257, 12.255]]}}, "structure_relaxed_by_dft": {"cubic_cell_side_angstrom": 15.02, "positions_angstrom": {"S": [[3.332, 13.928, 6.764], [0.347, 0.398, 5.352], [3.961, 10.455, 7.792], [4.433, 12.489, 0.512], [2.808, 4.872, 8.721], [3.068, 1.386, 9.527], [3.347, 2.486, 6.083], [0.591, 14.187, 9.08], [1.596, 6.833, 11.359], [3.203, 14.754, 3.018], [3.878, 9.341, 11.458], [6.951, 12.469, 10.794], [6.156, 3.092, 10.507], [0.156, 2.781, 7.923], [3.71, 12.961, 10.192], [8.116, 0.424, 3.653], [0.789, 10.378, 9.706]], "Sn": [[1.644, 4.444, 6.491], [2.113, 12.139, 8.312], [2.639, 8.162, 9.225], [4.587, 3.005, 8.231], [1.839, 13.523, 4.723], [1.718, 0.847, 7.358], [1.369, 3.201, 10.175], [5.213, 10.815, 9.897], [1.74, 10.538, 11.916]], "Te": [[9.399, 13.728, 13.349], [10.597, 0.972, 1.46], [5.484, 6.715, 9.643], [12.086, 13.688, 10.898], [8.376, 7.095, 3.485], [13.515, 13.025, 8.476], [14.537, 1.426, 11.41], [3.506, 11.075, 4.09], [10.718, 12.515, 3.009], [5.588, 8.881, 0.665], [2.351, 3.582, 2.41], [7.512, 10.792, 2.702], [2.655, 10.953, 1.518], [6.714, 3.921, 4.056], [11.554, 4.256, 8.977], [6.64, 10.656, 13.834], [9.479, 3.818, 5.076], [9.179, 9.639, 13.242], [8.967, 11.476, 10.086], [8.564, 7.009, 12.771], [5.111, 2.625, 0.413], [14.239, 2.76, 13.785], [9.777, 1.023, 5.463], [4.24, 6.698, 14.434], [6.657, 10.289, 5.325], [12.396, 4.401, 6.202], [11.793, 1.406, 7.912], [1.42, 6.855, 14.705], [6.046, 1.29, 4.567], [15.002, 9.589, 13.848], [6.027, 13.106, 2.184], [14.641, 5.749, 10.552], [13.302, 5.263, 12.913], [12.165, 9.087, 10.226], [0.133, 13.775, 14.732], [0.102, 11.601, 6.25], [10.924, 5.778, 2.599], [3.714, 6.821, 5.551], [0.177, 4.378, 3.975], [9.422, 10.009, 6.484], [13.319, 4.368, 1.485], [12.355, 7.232, 6.331], [0.08, 7.174, 7.352], [9.214, 7.14, 6.139], [14.928, 12.647, 2.358], [13.486, 11.987, 13.408], [6.667, 0.881, 7.755], [11.491, 7.705, 0.625], [9.303, 3.994, 0.604], [6.422, 0.69, 10.608], [8.448, 3.924, 9.425], [11.532, 0.5, 13.886], [12.993, 1.778, 2.602], [13.323, 9.323, 1.861], [1.337, 7.776, 2.329], [7.29, 8.89, 9.327], [10.092, 0.48, 9.891], [3.539, 1.7, 13.419], [6.282, 5.274, 7.348], [12.225, 10.135, 7.614], [7.584, 6.185, 0.288], [7.512, 2.732, 13.711], [10.062, 2.823, 11.616], [1.486, 0.96, 1.934], [2.533, 13.17, 12.341], [11.518, 10.062, 4.005], [9.207, 13.043, 7.566], [6.547, 13.098, 6.769], [1.619, 8.829, 5.633], [3.955, 6.575, 2.747], [12.907, 13.865, 4.03], [7.416, 0.039, 14.756], [10.497, 6.966, 9.796], [2.985, 4.234, 12.349]]}}, "run_times": ["melt and quench on a learned NEP in LAMMPS, and an anneal on PET-MAD-S 1.6, 6 runs (100 atoms): 691 to 1,062 s each on 4 vCPUs (AMD EPYC).", "r²SCAN+rVV10 relaxation in VASP, 6 runs (100 atoms): 948 to 4,052 s each on 16 vCPUs (AMD EPYC, Intel Xeon).", "r²SCAN response to a field in VASP, with no result, 2 runs: 124 to 9,655 s each on 16 vCPUs (AMD EPYC).", "r²SCAN+rVV10 elastic constants in VASP, 6 runs (100 atoms): 973 to 1,687 s each on 16 vCPUs (AMD EPYC, Intel Xeon).", "HSE06 levels in VASP, 4 runs (100 atoms): 202 to 610 s each on 16 vCPUs (AMD EPYC, Intel Xeon).", "r²SCAN optical spectrum in VASP, 4 runs (100 atoms): 484 to 1,445 s each on 16 vCPUs (AMD EPYC, Intel Xeon).", "r²SCAN response to a field in VASP, 2 runs (100 atoms): 6,699 to 16,407 s each on 16 vCPUs (AMD EPYC).", "r²SCAN+rVV10 force constants in VASP (100 atoms): 1,099 s on 16 vCPUs (Intel Xeon)."]}